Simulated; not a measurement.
{"formula": "W2CrAl", "space_group": "Immm", "property": "altermagnetism and spin splitting", "method": {"name": "r²SCAN", "program": "dft", "known_error": "Its classing of a given order agreed with a second analysis for all 137 antiferromagnets in our tests, so it is as sure as the calculated order and structure."}, "notes": ["The values leave out spin–orbit coupling.", "The remaining notes are on the crystal's structure and ground state.", "r²SCAN puts the magnetic metals Cr, Fe and Co too low in energy beside many of their compounds, so one that has been made can seem unstable, most of all where that element is among its competing phases.", "r²SCAN can give a metal moments that are too large, or that the real one lacks, and can choose the wrong order."], "structure": {"cell": {"a": 3.144, "b": 4.322, "c": 8.655}, "sites": [["W", "4i", 0, 0, 0.2412], ["Cr", "2b", 0, 0.5, 0.5], ["Al", "2d", 0.5, 0, 0.5]], "relaxed_in": "r²SCAN", "starting_structure": "a calculated one from the Alexandria database"}, "values": {"is_altermagnet": false, "largest_spin_moment_within_a_sphere_μB": 1.86}, "ground_state": {"method": "r²SCAN", "program": "dft", "energy_above_hull_meV_per_atom": 104, "magnetic_order": "antiferromagnetic"}, "notes_on_the_results": {"notes": ["In the calculated order, spins are parallel out to 4.32 Å, and opposed in all of the Cr–Cr pairs at 5.09 Å and in none at 5.34 Å. The real crystal's pattern can be another.", "It isn't an altermagnet, since a translation takes one spin's atoms to the other's, which makes the two spins' bands the same at every k-point. None of the orders that were searched is one."]}}